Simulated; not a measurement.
{"property": "adsorption energy", "adsorbate": "Zr(NEtMe)4", "adsorbate_name": "tetrakis(ethylmethylamido)zirconium", "adsorbate_formula": "C12H32N4Zr", "surface": "a free monolayer of MoS₂", "series": ["Adsorption of compounds of Zr on a free monolayer of MoS₂, changing the ligands", "Adsorption of Zr(NEtMe)4 on layered materials, changing the material"], "definition": "The energy of the slab with one adsorbate, less those of the relaxed clean slab and the free adsorbate, so that a negative one means binding. It has no zero-point, thermal or spin–orbit term.", "method": "Plane-wave PAW DFT, with a dipole correction and Gaussian smearing of 0.01 eV, extrapolated to none. r²SCAN+rVV10 relaxed the slabs at a cutoff of 570 eV with a shifted 2×2 mesh. rev-vdW-DF2, RPBE-D3, HSE06-D3 and ωB97M-V are self-consistent single points on those structures, at 510 eV (570 for ωB97M-V). D3 is the dftd3 library's, with zero damping for RPBE and Becke–Johnson damping for HSE06. The free adsorbate is in a box, at Γ, relaxed from a conformer that the learned potential OrbMol chose. The DFT code's cutoffs are the middle of a smooth edge, and its single points have its search for lower electronic states. The slab's runs have no spin, and that with the adsorbate was tested for a magnetic state.", "slab": "The sheet has the bulk crystal's lattice, and one atom is held so that it can't drift. Its cell has 32 S and 16 Mo, and one adsorbate on one side, which is 0.72 per nm².", "search": "The learned potential PET-MAD with D3 and another learned potential proposed poses from 240 starts and 48 further moves. DFT took a few steps in 10 trials, and went on to relax 4. The search was for the whole molecule, and didn't look for its reactions, whose products may lie much lower. Starts were put in contact, so a barrier may lie between the gas and a structure here.", "known_errors": "Against 9 measured energies of hydrocarbons, N₂ and CO on graphite or graphene, r²SCAN+rVV10 passed our check. It missed them by 0.01 eV on average (3% of their mean), and changes between like cases by 0.02 eV (7%). The other methods' errors in the energies were 6% in rev-vdW-DF2 and 6% in RPBE-D3. None of those adsorbates had Zr, so this case counts as unchecked. In 76 adsorptions of molecules on silicon and, less often, its oxide and nitride, mostly weak ones, the mean differences from our values corrected to CCSD(T) were 8% (0.05 eV) for r²SCAN+rVV10, 10% for rev-vdW-DF2, 12% for ωB97M-V, 15% for RPBE-D3 and 17% for HSE06-D3. In 70 random cases, two searches that were at least as thorough as this one differed by over 0.05 eV in five (by up to 1.2 eV, or about 50%), and in a sixth only one of them found a minimum with the molecule whole. So a lower structure is missed in a few per cent or more. In 25 cases, 1.3 to 2 times the area moved the energy by 0.02 eV on average (1%), and 0.19 at most. In 27 cases on nine crystalline faces, a slab half as thick again moved it by 0.01 eV on average (1%) and 0.08 at most, but on rutile TiO₂(110) the thickness moved it by up to 0.3 eV (12%).", "adsorption_energy_eV": {"r²SCAN+rVV10": -0.9, "rev-vdW-DF2": -0.86, "RPBE-D3": -1.02, "HSE06-D3": -1.32, "ωB97M-V": -1.1}, "agreement": "The 5 functionals agree on the sign. They span 0.46 eV, or 51% of r²SCAN+rVV10's value.", "log10_of_the_desorption_rate_per_s": {"about": "Only an estimate, which takes the binding energy for the barrier. Its prefactor of 1e16 per second is assumed, and could be off by two or three powers of ten. Each 0.1 eV of error in the energy is about another, and r²SCAN+rVV10 mostly binds too strongly, so the true rate is probably higher, and may lie outside the range. A reaction may come first.", "150 °C": {"r²SCAN+rVV10": 5, "range_over_the_functionals": [0, 6]}, "300 °C": {"r²SCAN+rVV10": 8, "range_over_the_functionals": [4, 8]}}, "in_r²SCAN+rVV10": {"geometry": {"about": "A bond here is a distance within 0.4 Å of the sum of two covalent radii, or 0.3 Å with H.", "binding": "No atom of it is within bonding distance of the surface, and it has no ordinary hydrogen bond.", "pair_that_comes_nearest_to_a_bond_ang": {"adsorbate Zr to surface S": 3.89}, "height_of_its_lowest_C_over_the_outermost_S_ang": 3.12, "its_most_changed_bonds_free_and_adsorbed_ang": {"Zr–N": [[2.054, 2.071], [2.063, 2.08], [2.076, 2.082], [2.072, 2.069]], "C–N": [[1.45, 1.46], [1.449, 1.456], [1.449, 1.443], [1.446, 1.452]]}, "largest_move_in_the_slab_but_for_H_ang": {"S": 0.02}, "shortest_distance_to_its_periodic_images_ang": 4.05}, "parts_of_the_energy_eV": {"straining_the_slab": 0.0, "straining_the_adsorbate": 0.28, "between_its_periodic_images_without_the_slab": -0.03, "joining_the_two_in_those_shapes": -1.15}, "rVV10's_term_within_the_whole_eV": -0.88, "bader_charges_e": {"net_on_the_adsorbate's_atoms": 0.06}, "dipole_of_the_free_adsorbate_debye": 0.41, "shift_of_the_vacuum_level_on_adsorption_eV": -0.28, "other_relaxed_structures": [{"binding": "No atom of it is within bonding distance of the surface, and it has no ordinary hydrogen bond.", "energy_from_the_same_zero_eV": -0.86}], "structure": {"about": "In Å, from the slab's nearest atom, with z along the outward normal.", "cell_ang": [[12.693, 0.0, 0.0], [-6.346, 10.992, 0.0], [0.0, 0.0, 27.0]], "adsorbate": ["Zr -2.00 3.11 3.86", "C 1.48 5.21 3.39", "C 0.24 4.86 4.20", "N -1.01 4.89 3.45", "C -1.40 6.24 3.12", "H 1.59 4.53 2.54", "H 1.43 6.23 2.99", "H 2.38 5.13 4.01", "H 0.17 5.54 5.07", "H 0.38 3.86 4.63", "H -2.35 6.26 2.58", "H -1.52 6.86 4.03", "H -0.66 6.75 2.49", "C -3.18 4.94 7.28", "C -3.34 3.55 6.66", "N -2.17 3.09 5.93", "C -1.06 2.75 6.80", "H -2.94 5.67 6.51", "H -2.38 4.96 8.02", "H -4.11 5.25 7.78", "H -3.58 2.83 7.46", "H -4.20 3.56 5.98", "H -0.63 3.62 7.31", "H -0.26 2.27 6.23", "H -1.38 2.04 7.58", "C -4.77 5.11 3.50", "C -5.14 3.64 3.41", "N -3.98 2.78 3.31", "C -4.40 1.39 3.21", "H -4.30 5.45 2.57", "H -4.08 5.31 4.33", "H -5.66 5.72 3.66", "H -5.74 3.35 4.29", "H -5.80 3.48 2.54", "H -3.55 0.72 3.08", "H -5.06 1.23 2.34", "H -4.96 1.07 4.10", "C -1.21 -0.99 3.35", "C -1.15 0.22 4.28", "N -0.76 1.46 3.64", "C 0.64 1.50 3.28", "H -1.52 -1.88 3.90", "H -0.24 -1.20 2.90", "H -1.93 -0.82 2.54", "H -0.44 0.00 5.10", "H -2.12 0.36 4.76", "H 0.91 0.72 2.55", "H 1.29 1.35 4.17", "H 0.90 2.46 2.83"], "nearest_atoms_of_the_slab": ["S 0.00 0.00 0.00", "S -4.76 2.75 0.00", "S -3.17 5.49 -0.01", "S 0.00 5.49 0.00", "S 1.59 2.75 0.00", "S -6.35 0.00 0.00", "S -3.17 0.00 0.00", "S -1.59 8.24 0.00", "S 3.18 5.50 0.00", "S -1.58 -2.75 0.01", "S -6.34 5.49 0.00", "S -7.93 2.75 0.00", "S 3.17 0.00 0.01", "S 1.59 8.24 0.01", "S 1.59 -2.75 0.01", "S -1.59 2.75 0.01"]}}, "orbital_levels_from_the_vacuum_eV": {"about": "A thin slab's edges differ from a thick crystal's, and may be those of either face. An empty level within 1.2 eV of the vacuum is left out.", "r²SCAN+rVV10": {"clean_slab_over_the_whole_zone": {"highest_filled": -6.16, "lowest_empty": -4.4}, "free_adsorbate": {"highest_filled": -4.65}, "clean_slab_on_the_mesh": {"highest_filled": -6.19, "lowest_empty": -4.34}, "with_the_adsorbate_on_the_mesh": {"highest_filled": -4.56, "lowest_empty": -4.06, "shares_of_those_on_the_adsorbate": [0.99, 0.0]}}, "HSE06": {"clean_slab_over_the_whole_zone": {"highest_filled": -6.38, "lowest_empty": -4.23}, "free_adsorbate": {"highest_filled": -5.28}, "clean_slab_on_the_mesh": {"highest_filled": -6.44, "lowest_empty": -4.16}, "with_the_adsorbate_on_the_mesh": {"highest_filled": -5.14, "lowest_empty": -4.0, "shares_of_those_on_the_adsorbate": [0.99, 0.0]}}}, "runs_below": "They are those on the slab with its adsorbate, and any that ran out of memory. The references' had like inputs, and are left out with their warnings. The first steps were stopped after six on purpose, which the DFT code can call a failure.", "run_times": ["relaxations with a learned potential, and not DFT (97 atoms): 35 s on one shared H100.", "search for poses with the learned potential PET-MAD-S 1.6.0 and D3 (97 atoms): 2,713 s on 16 vCPUs (AMD EPYC).", "r²SCAN+rVV10 first steps from several poses in the DFT code, 3 runs (97 atoms): 382 to 844 s each on 8 vCPUs (AMD EPYC).", "r²SCAN+rVV10 relaxation, 4 runs (97 atoms): 72 to 375 s each on 8 vCPUs (AMD EPYC).", "r²SCAN+rVV10 single point (97 atoms): 1,236 s on 8 vCPUs (AMD EPYC).", "run in the DFT code that needed more memory: 286 s on 8 vCPUs (AMD EPYC).", "r²SCAN+rVV10 single point (97 atoms): 504 s on 16 vCPUs (AMD EPYC).", "rev-vdW-DF2 and RPBE single points (97 atoms): 104 s on 8 vCPUs (Intel Xeon).", "HSE06 single point (97 atoms): 20 s on one H200.", "ωB97M-V single point (97 atoms): 53 s on one H200."]}